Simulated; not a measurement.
{"formula": "Fr2SeBr4", "space_group": "I4/mmm", "property": "refractive index and optical absorption", "method": {"name": "r²SCAN+rVV10 by independent particles, moved to HSE06's gap, without excitons, local fields, phonons or spin–orbit coupling", "program": "dft", "known_error": "In our tests on 54 crystals with direct gaps over 1.2 eV, it missed the refractive index measured below the gap by 3% on average, while Abbe numbers were about a quarter too high, and absorption near the edge was often only half the measured."}, "notes": ["Local fields, which are strong in a molecule or a molecular ion, would lower the index most along its bonds, and can halve the birefringence.", "The onsets share the error of HSE06's gap. In our tests on 150 semiconductors to which it gave 1 to 4 eV, HSE06 missed the measured gap by 0.3 eV on average, and was up to about 1 eV too narrow in ionic ones.", "Coordinates of k are in the reciprocal axes of the conventional cell.", "The remaining notes are on the crystal's structure and ground state.", "Nearly all the compounds of Fr from which the hull is built are copies of like elements' compounds, so a missing competing phase is likelier than usual.", "The gap of a halide in r²SCAN+rVV10 is typically 25 to 35% too narrow, by our tests."], "values": {"refractive_index_at_long_wavelengths": 1.93, "electronic_permittivity": 3.72, "refractive_index_at_589_nm": 2.02, "refractive_index_at_589_nm_by_polarisation": {"across c": 2.18, "along c": 1.67}, "birefringence_at_long_wavelengths": 0.408, "birefringence_at_589_nm": 0.51, "abbe_number": 12, "onset_of_direct_absorption_at_1_per_μm_eV": 3.96, "onset_above_band_gap_eV": 1.04, "onset_of_direct_absorption_at_10_per_μm_eV": 4.02, "direct_absorption_at_589_nm_per_μm": 0, "efficiency_of_an_ideal_solar_cell_0.5_μm_thick_by_direct_absorption_percent": 1.0}, "structure": {"cell": {"a": 7.776, "c": 10.009}, "sites": [["Fr", "4d", 0, 0.5, 0.25], ["Se", "2a", 0, 0, 0], ["Br", "8h", 0.2384, 0.2384, 0]], "relaxed_in": "r²SCAN+rVV10", "starting_structure": "a guess, made by putting other elements into another crystal's structure, with its cell estimated from like compounds, by learned potentials and a fit to DFT's volumes"}, "ground_state": {"method": "r²SCAN+rVV10", "program": "dft", "energy_above_hull_meV_per_atom": 65, "magnetic_order": "none"}, "notes_on_the_results": {"notes": ["Every transition is moved up by 0.82 eV, which makes the least direct gap 2.97 eV, as in HSE06. The band gap in HSE06 is 2.92 eV, and without phonons nothing is absorbed between the two.", "The transition across r²SCAN+rVV10's least direct gap, at a point near k = (0.5, 0, 0), is weak: its Kane energy 2|p|²/m is 0.01 eV, as a mean over polarisations (0.00 across c and 0.04 along c). The first transition at that point whose mean Kane energy is 1 eV or more lies 1.08 eV higher.", "Direct absorption that is under 1 per μm, but can still matter in a thick piece, begins at the least direct gap of 2.97 eV.", "Some polarisation reaches 1 per μm at 3.96 eV, and at 4.83 eV all of them do, a spread of 0.87 eV. By axis, it is first reached at 3.96 eV across c and 4.83 eV along c.", "Up to 10 eV, the mean ε₂, smoothed by 0.1 eV, has peaks of 7.2 at 4.3 eV, 8.7 at 4.9 eV and 0.60 at 6.7 eV.", "Sunlight (AM1.5G) offers 2.3 mA/cm² above the band gap of 2.92 eV, of which a film 500 nm thick on a mirror, with no reflection at its front, absorbs 0.4 by direct transitions. With only the radiative loss of a perfect absorber with that gap, a film's efficiency would be 1.0%."]}, "run_times": {"this_property": ["HSE06 single point with band energies (7 atoms, 3×3×3 k-mesh, bands at 5 k-points): 19 s on 16 vCPUs (Intel Xeon).", "r²SCAN+rVV10 single point with independent-particle optics, 2 runs (7 atoms, 75 k-points): 60 s (1 k-point for the optics, 17 empty bands) and 3.2 min (51 empty bands, k·p interpolation between the k-points) on 4 vCPUs (Intel Xeon).", "Together these used 22 vCPU-minutes."]}}